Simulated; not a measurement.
{"formula": "LiInGa2F8", "space_group": "P-3", "property": "band gap", "method": {"name": "HSE06, without phonons or spin–orbit coupling, but for the values that name the coupling", "program": "dft"}, "notes": ["HSE06's band edges were sought on its k-mesh, at points where the ground state's bands lie at or near their edges, and where its own levels pointed to a narrower gap. So a place that symmetry doesn't fix is usually taken from those bands, and is only rough.", "Coordinates of k are in the reciprocal axes of the conventional cell."], "structure": {"cell": {"a": 5.188, "c": 7.573}, "sites": [["Li", "1a", 0, 0, 0], ["In", "1b", 0, 0, 0.5], ["Ga", "2d", "1/3", "2/3", 0.2125], ["F", "2d", "1/3", "2/3", 0.4494], ["F", "6g", 0.0207, 0.3201, 0.1527]], "relaxed_in": "r²SCAN", "starting_structure": "a calculated one from the Alexandria database"}, "values": {"band_gap_eV": 4.77, "gap_type": "indirect", "valence_top_at": "near k = (0.65, −0.35, 0.26)", "conduction_bottom_at": "A", "least_direct_gap_eV": 5.33, "least_direct_gap_at": "M", "band_gap_with_spin_orbit_eV": 4.76}, "ground_state": {"method": "r²SCAN", "program": "dft", "energy_above_hull_meV_per_atom": 122, "band_gap_eV": 3.97, "magnetic_order": "none"}, "notes_on_the_results": {"notes": ["The gap with spin–orbit coupling is HSE06's, less the 0.01 eV that the coupling takes from the gap in r²SCAN on this structure."], "on_the_method": {"known_error": "In our tests on ten ionic halides to which it gave 4 to 6 eV, HSE06 was 1.1 to 2.6 eV narrower than the measured band gap."}}, "run_times": {"this_property": ["HSE06 single point with band energies (12 atoms, 36 k-points, bands at 3 k-points): 11 s on 16 vCPUs (AMD EPYC).", "r²SCAN+SOC single point with band energies (12 atoms, 48 k-points, with a search for the band edges over many further k-points): 10 s on 16 vCPUs (Intel Xeon).", "Together these used 5.6 vCPU-minutes.", "Of these, the runs added for a study of the band edges with spin–orbit coupling (methods run: r²SCAN+SOC) used 2.7 vCPU-minutes.", "A calculation may also rest on runs that weren't added for it."]}}